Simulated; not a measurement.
{"formula": "Fe3CuSb12", "space_group": "R-3", "property": "magnetic moments under pressure", "method": {"name": "r²SCAN, from cells of slightly less and more volume with the shape and atoms relaxed, at 0 K", "program": "dft", "known_error": "In our tests of r²SCAN on three strongly magnetic metals, the net moment's fall with pressure was within 12% of the measured one in two of them, but three times too small in YFe₂, and in 29 crystals whose d ln m/d ln V was 1 or more, another meta-GGA found no magnetic order in half, and typically differed by a factor of two in the rest."}, "notes": ["The values leave out spin–orbit coupling.", "The remaining notes are on the crystal's structure and ground state.", "r²SCAN puts the magnetic metals Cr, Fe and Co too low in energy beside many of their compounds, so one that has been made can seem unstable, most of all where that element is among its competing phases.", "r²SCAN can give a metal moments that are too large, or that the real one lacks, and can choose the wrong order."], "caution": "The crystal's structure or ground state is in some doubt; see the notes after the results.", "structure": {"cell": {"a": 12.949, "c": 7.948}, "sites": [["Fe", "9d", 0.5, 0, 0.5], ["Cu", "3b", 0, 0, 0.5], ["Sb", "18f", 0.0075, 0.1778, 0.326], ["Sb", "18f", 0.0574, 0.783, 0.1145]], "relaxed_in": "r²SCAN", "starting_structure": "a calculated one, made by putting other elements into a structure from the Materials Project or the Crystallography Open Database and relaxing it with the learned potential PET-OMat"}, "values": {"log_moment_slope_with_log_volume": 4.27, "hydrostatic_bulk_modulus_GPa": 79.7}, "ground_state": {"method": "r²SCAN", "program": "dft", "energy_above_hull_meV_per_atom": 47, "magnetic_order": "antiferromagnetic"}, "notes_on_the_results": {"notes": ["With 2% less and more volume (steps of 0.02 in ln V), and the shape and atoms relaxed, in the same magnetic order, the pressure changes by +1.68 and −1.51 GPa, which is a bulk modulus of 79.7 GPa. Each 1% of volume changes a by 0.34% and c by 0.31%.", "The integral of the spin density's size, which is 0.15 μB per atom, changes by −7.02% when squeezed and by +10.05% when stretched, so d ln m/d ln V is 4.27.", "The remaining notes are on the crystal's structure and ground state.", "In its magnetic order, a distortion strains the crystal by up to 0.5% and shifts atoms by up to 0.05 Å, which is averaged out in the structure that is given.", "The ground state's bands, in r²SCAN, touch or overlap only slightly, and that functional can close a real gap."]}, "run_times": {"this_property": ["r²SCAN relaxation in a fixed cell, 9 runs (32 atoms, 60 k-points, spin-polarised): from 2.7 min (3 steps) to 14 min (5 steps) on 16 vCPUs, summing to 76 min."]}}